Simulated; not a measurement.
{"formula": "RhSi", "space_group": "P2_1/c", "property": "relaxed structure and ground state", "method": {"name": "r²SCANh", "program": "dft", "in_general": "The crystal is relaxed with density functional theory in a plane-wave PAW code, using r²SCANh, a hybrid of r²SCAN with a tenth of exact exchange, with spin. DFT starts from a learned potential's guess (PET-MAD or PET-OMat) where that lies near the starting structure, and from the starting structure too where the guess goes far. A few collinear magnetic orders are tried wherever a moment survives, and the relaxation keeps the starting symmetry unless such an order lowers it. All this is at 0 K, for perfectly ordered crystals, without zero-point energy, spin–orbit coupling, a Hubbard U or long-range dispersion forces. Here r²SCAN relaxes each crystal first and searches its magnetic orders. r²SCANh then relaxes it again on a coarser k-mesh, and its energy is corrected to the usual mesh by the change that r²SCAN shows between the two. That leaves an error of about 2 meV per atom in an insulator, and up to 20 in a metal. Where both functionals give a crystal no moments and a gap of over 0.15 eV, and r²SCAN shows that the coarser mesh displaces its structure, that is corrected in the same way."}, "notes": ["r²SCANh began from r²SCAN's result, and ran on a coarser k-mesh. Its energy is corrected to the usual mesh by the change that r²SCAN shows between the two, which in a metal leaves it uncertain by 5 to 20 meV per atom."], "caution": "Some of these results are doubtful; see the notes after them.", "values": {"volume_Å3_per_atom": 13.0, "density_g_per_cm3": 8.37, "formation_energy_eV_per_atom": -0.941, "magnetic_order": "none"}, "structure": {"cell": {"a": 4.557, "b": 4.552, "c": 5.546, "beta": 115.31}, "sites": [["Rh", "4e", 0.2003, 0.1439, 0.382], ["Si", "4e", 0.2874, 0.6463, 0.559]], "relaxed_in": "r²SCANh", "starting_structure": "a measured one from the Crystallography Open Database", "before_relaxation": {"space_group": "P2_1/c", "cell": {"a": 4.588, "b": 4.568, "c": 5.535, "beta": 115.92}, "sites": [["Rh", "4e", 0.1994, 0.1499, 0.3994], ["Si", "4e", 0.303, 0.638, 0.606]]}}, "measured": ["Measured at an unlisted temperature: a = 4.588 Å, b = 4.568 Å, c = 5.535 Å and β = 115.92° (Schellenberg et al., Journal of the Less-Common Metals 109, 261, 1985; COD 1540903). The relaxed volume is 0.3% smaller. In the measured cell, the relaxed fractional coordinates put every atom within 0.25 Å of its measured place."], "notes_on_the_results": {"notes": ["Relaxed RhSi: space group P2_1/c, 8 atoms in the primitive cell, 13.00 Å³ per atom, 8.37 g/cm³", "Neighbours: Rh has 7 Si (6 at 2.39 to 2.57 and 1 at 2.98 Å) and 6 Rh at 2.80 to 2.97 Å. Si has 7 Rh (6 at 2.39 to 2.57 and 1 at 2.98 Å) and 4 Si (1 at 2.65, 1 at 2.76 and 2 at 2.93 Å).", "DFT ends in this structure both from the starting structure and from a learned potential's guess. Those two relaxations were in r²SCAN, from whose result r²SCANh went on.", "Formation energy: −0.941 eV per atom, from fcc Rh (space group Fm-3m) and Si (space group Fd-3m).", "Magnetism: no moments. No lower state with moments came from a search in r²SCAN, or from a start with high spins in r²SCANh.", "r²SCAN had relaxed the crystal to 13.19 Å³ per atom.", "Band gap (r²SCANh): not settled. The run ends with no gap, but an unscreened hybrid keeps a slight overlap of bands that its start had, so a gap of a few tenths of an eV isn't ruled out."]}, "run_times": {"this_calculation": ["r²SCAN single point, 6 runs (8 atoms): from 6 s (126 k-points) to 17 s (336 k-points, spin-polarised, light settings) on 4 vCPUs (AMD EPYC), summing to 63 s.", "r²SCAN single point, 2 runs (8 atoms, 864 k-points): 6 to 8 s each on 16 vCPUs (AMD EPYC).", "r²SCAN relaxation (8 atoms, 350 k-points, 6 steps): 9 s on 16 vCPUs (AMD EPYC).", "r²SCAN relaxation (8 atoms, 150 k-points, 6 steps): 14 s on 4 vCPUs (AMD EPYC).", "r²SCANh single point, 3 runs (8 atoms, 126 k-points): from 68 s to 74 s (spin-polarised) on 16 vCPUs, summing to 3.6 min.", "r²SCANh relaxation (8 atoms, 126 k-points, 6 steps): 3.0 min on 16 vCPUs (AMD EPYC).", "Together these used 1.9 vCPU-hours."]}}